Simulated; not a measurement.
{"formula": "Sr2GeSe2S2", "space_group": "Ama2", "property": "surface energy and band edges", "of": {"face": "(0 1 0)", "termination": "S, with 2 Se at 1.42 Å, Ge at 1.52 Å, Sr at 2.55 Å, S at 3.52 Å and 2 Sr at 4.41 Å beneath it as cut"}, "method": {"name": "r²SCAN+rVV10 on a slab, with HSE06 for the band edges that are marked so", "program": "dft", "known_error": "In our tests on ten faces, ionisation energies were on average 0.4 eV off in HSE06 and 0.8 in r²SCAN, and up to 1.1 and 1.7 too low (MgO), and seven faces' affinities 0.3 and 0.4 eV off on average, and up to 0.9 and 1.2; the surface energy is untested."}, "notes": ["The band edges are the crystal's own, and leave out the face's states in the gap.", "The cut isn't flat, but goes round some atoms.", "The cut breaks 11.0 Sr–Se (3.38 to 3.40 Å) and 8.3 Sr–S (3.05 to 3.11 Å) bonds per nm², for the two new faces together.", "The slab is bare and stoichiometric. A learned potential (PET-OMat) chose its cut and starting positions, from which r²SCAN+rVV10 relaxed it, with its middle held. A reconstruction may have been missed.", "The remaining notes are on the crystal's structure and ground state.", "The gap in r²SCAN+rVV10 is typically 20 to 30% too narrow, by our tests."], "caution": "Some of these results are doubtful; see the notes after them.", "values": {"surface_energy_J_per_m2": 0.86, "ionisation_energy_eV": 8.06, "electron_affinity_eV": 5.47, "ionisation_energy_hse06_eV": 8.43, "electron_affinity_hse06_eV": 5.23, "gap_at_face_eV": 1.0, "filled_surface_states_above_valence_top_eV": 1.59, "tensile_surface_stress_averaged_over_directions_N_per_m": 0.4, "outer_atoms_move_out_from_slab_middle_A": {"S": 0.06}}, "structure": {"cell": {"a": 10.034, "b": 10.278, "c": 7.245}, "sites": [["Sr", "4a", 0, 0, 0], ["Sr", "4b", 0.25, 0.1815, 0.4553], ["Ge", "4b", 0.25, 0.2818, 0.9604], ["Se", "8c", 0.0583, 0.2917, 0.1479], ["S", "4b", 0.25, 0.0867, 0.8275], ["S", "4b", 0.25, 0.4295, 0.7341]], "relaxed_in": "r²SCAN+rVV10", "starting_structure": "a calculated one, made by putting other elements into a structure from the Materials Project or the Crystallography Open Database and relaxing it with the learned potential PET-OMat", "slab": {"atoms": 42, "thickness_A": 15.4, "surface_cell": {"a": 7.24, "b": 10.03, "gamma": 90.0}}}, "ground_state": {"method": "r²SCAN+rVV10", "program": "dft", "energy_above_hull_meV_per_atom": 0, "magnetic_order": "none"}, "notes_on_the_results": {"notes": ["The surface stress isn't converged with thickness: a thinner slab gives 0.2 N/m.", "Another cut of this face gives 0.66 J/m²."]}, "run_times": {"this_property": ["The learned potential PET-OMat, first guess at the structure, which DFT may not use (14 atoms): 10 s on 4 vCPUs (AMD EPYC).", "The learned potential PET-OMat, screening and relaxations of candidate slabs, 4 runs (at most 128 atoms): from 62 s (1 face) to 4.1 min (13 faces) on 16 vCPUs, summing to 8.1 min.", "r²SCAN+rVV10 relaxation in a fixed cell, 8 runs (6 k-points, cell with vacuum): from 29 s (28 atoms, 5 steps) to 98 s (84 atoms, 5 steps) on 16 vCPUs (AMD EPYC), summing to 7.1 min.", "r²SCAN+rVV10 single point, 10 runs (cell with vacuum): from 16 s (28 atoms, 6 k-points) to 55 s (84 atoms, 6 k-points) on 16 vCPUs (AMD EPYC), summing to 5.2 min.", "r²SCAN+rVV10 single point, 8 runs: from 15 s (14 atoms, 30 k-points) to 56 s (28 atoms, 6 k-points, cell with vacuum) on 4 vCPUs, summing to 4.8 min.", "r²SCAN+rVV10 single point with band energies, 4 runs (6 k-points, cell with vacuum): from 49 s (42 atoms, bands at 17 k-points) to 3.0 min (84 atoms, bands at 14 k-points) on 16 vCPUs (AMD EPYC), summing to 7.7 min.", "r²SCAN+rVV10 single point with band energies, 2 runs (14 atoms, bands at 1 k-point): 16 s (18 k-points) and 19 s (32 k-points) on 4 vCPUs (AMD EPYC).", "HSE06 single point with band energies (14 atoms, 32 k-points, bands at 1 k-point): 45 s on 16 vCPUs (AMD EPYC).", "HSE06 single point, 4 runs (cell with vacuum): from 57 s (28 atoms, 4 k-points) to 2.2 min (56 atoms, 4 k-points) on 16 vCPUs (AMD EPYC), summing to 5.2 min.", "Together these used 9.4 vCPU-hours.", "These runs were for 6 cuts of its faces together."]}}